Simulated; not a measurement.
{"formula": "Ho2CoIn8", "space_group": "P4/mmm", "property": "a calculation that gave no result", "of": {"calculation": "a calculation of field gradients", "settings": {"element": "In", "spin_orbit": false}}, "method": {"name": "a calculation of field gradients, for the crystal as relaxed in r²SCAN", "program": "our DFT code"}, "notes": ["The remaining notes are on the crystal's structure and ground state.", "Ho is calculated as trivalent, with its 4f electrons held in the core, so their moment and levels are left out. Its PAW file is pslibrary's, regenerated with an added f projector that was set by agreement with VASP."], "caution": "The crystal's structure or ground state is in some doubt; see the notes after the results.", "structure": {"cell": {"a": 4.549, "c": 12.038}, "sites": [["Ho", "2g", 0, 0, 0.307], ["Co", "1a", 0, 0, 0], ["In", "2e", 0, 0.5, 0.5], ["In", "2h", 0.5, 0.5, 0.3065], ["In", "4i", 0, 0.5, 0.1192]], "relaxed_in": "r²SCAN", "starting_structure": "a calculated one from the Materials Project"}, "ground_state": {"method": "r²SCAN", "program": "our DFT code", "energy_above_hull_meV_per_atom": 0, "magnetic_order_without_4f_moments": "antiferromagnetic", "kind_of_order_is_decided_in_this_method": false}, "notes_on_the_results": {"notes": ["The electrons settled in another state when they were calculated again.", "The remaining notes are on the crystal's structure and ground state.", "The magnetic order is undecided, since the lowest states are too close to rank with confidence. Only some starts reach its moments, and DFT often gives such a metal moments that the real one lacks, so this one's may not be real."]}, "run_times": {"this_calculation": ["Our DFT code, r²SCAN single point with electric field gradients, 3 runs (22 atoms, spin-polarised): from 1.7 min (400 k-points) to 2.1 min (168 k-points) on 16 vCPUs (AMD EPYC), summing to 5.7 min."]}}